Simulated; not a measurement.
{"formula": "Pd3P2S8", "space_group": "P-3m1", "property": "relaxed structure and formation energy", "method": {"name": "r²SCAN+rVV10", "program": "dft", "known_error": "On layered crystals in our tests, it missed measured formation enthalpies by 0.08 eV per atom and volumes by 1.9% on average. Its competing phases and elements may have used any of our builds. Put on one zero, their energies agreed within 0.13 meV per atom in nine of ten, but about one magnetic run in fifty ended in another state."}, "notes": ["The hull is built from a list of measured and predicted phases of these elements, in the same method. Most of those were relaxed by a learned potential and then loosely by DFT, which in a few left the potential's cell as it was.", "In our tests the cohesive energies of 22 transition metals missed by 0.4 eV per atom on average, and a compound carries its elements' errors in proportion.", "A label such as S1 counts that element's sites, in the structure's order.", "Our list of phases has no other structure of this formula, so none was compared.", "The gap in r²SCAN+rVV10 is typically 20 to 30% too narrow, by our tests."], "values": {"formation_energy_eV_per_atom": -0.377, "energy_above_hull_meV_per_atom": 0, "cohesive_energy_eV_per_atom": 3.84, "band_gap_eV": 1.69, "gap_is_direct": false, "least_direct_gap_eV": 1.83, "density_g_per_cm3": 3.57, "volume_Å3_per_atom": 22.85, "magnetic_order": "none", "dimensions_of_bonding": 2, "is_polar": false, "nearest_neighbours_Å": {"P–S": 1.91, "Pd–S": 2.35}, "neighbours": {"Pd": "4 S at 2.35 Å [PdS₄ square, angles 85 to 95°]", "P": "4 S (1 at 1.91 and 3 at 2.12 Å)", "S1": "1 P at 1.91 Å", "S2": "1 P at 2.12 Å and 2 Pd at 2.35 Å"}, "shortest_distances_of_other_pairs_Å": {"Pd–Pd": 3.44}, "lowest_mixture_of_other_formulas": [{"formula": "PdS2", "space_group": "Pbca", "share_of_atoms": 0.494, "formation_energy_eV_per_atom": -0.343, "structure_is_from": "the Materials Project"}, {"formula": "P4S10", "space_group": "P-1", "share_of_atoms": 0.308, "formation_energy_eV_per_atom": -0.209, "structure_is_from": "the Materials Project"}, {"formula": "PdPS", "space_group": "Pbcn", "share_of_atoms": 0.198, "formation_energy_eV_per_atom": -0.506, "structure_is_from": "the Materials Project"}], "energy_above_that_mixture_meV_per_atom": -43}, "measured": ["Measured at an unlisted temperature: a = 6.836 Å and c = 7.239 Å (Bither et al., Journal of Solid State Chemistry 3, 300, 1971; COD 1527147). The relaxed volume is 1.4% larger. In the measured cell, the relaxed fractional coordinates put every atom within 0.25 Å of its measured place.", "The measured optical gap is about 2 eV, at 300 K, from a Tauc plot of transmittance, on an exfoliated single crystal, taken here to be of the form with space group P-3m1 (Park et al., Scientific Reports, 2020).", "The measured bulk modulus is 17 GPa, with a fitted pressure derivative of 8.3, at room temperature, by x-ray diffraction under pressure, on a powder (Zhou et al., arXiv:2203.16943, 2022).", "The measured highest Raman-active phonon that isn't an LO mode is 720 cm⁻¹, by Raman scattering, on bulk crystals (Wu et al., ACS Applied Nano Materials, 2021).", "Measured: band gap 2.2 eV.", "Measured: optical gap 2.2 eV (trigonal, approximate).", "Measured: optical gap 2.0 eV (roughly, at 300 K, from a Tauc plot of transmittance, on an exfoliated single crystal).", "Measured: volume 22.54 Å³/atom (diffraction)."], "structure": {"cell": {"a": 6.882, "c": 7.242}, "sites": [["Pd", "3e", 0.5, 0, 0], ["P", "2d", "1/3", "2/3", 0.3333], ["S", "2d", "1/3", "2/3", 0.5972], ["S", "6i", 0.1794, 0.8206, 0.1872]], "relaxed_in": "r²SCAN+rVV10", "before_relaxation": {"source": "a measured one from the Crystallography Open Database", "space_group": "P-3m1", "cell": {"a": 6.836, "c": 7.239}, "sites": [["Pd", "3e", 0.5, 0, 0], ["P", "2d", "1/3", "2/3", 0.3], ["S", "2d", "1/3", "2/3", 0.58], ["S", "6i", 0.174, 0.826, 0.177]]}}, "notes_on_the_results": {"notes": ["DFT reaches this structure both by itself and after a learned potential has taken the relaxation's first steps. No distortion of lower symmetry was looked for, except any that an order of spins or orbitals brings, so the crystal may be unstable against one.", "Through its 4 S, Pd shares edges with 2 P, and corners with 4 Pd (Pd–S–Pd 94°). Through its 4 S, P shares edges with 3 Pd.", "The strongest bonds, judged by their lengths, form layers, and the shortest contact between those is Pd–S at 3.53 Å.", "The formation energy is relative to fcc Pd (ferromagnetic in r²SCAN+rVV10, unlike the real metal; the moments lower that metal by about 10 meV per Pd atom), black P (measured enthalpies usually start from red P or else from white P, which lies higher) and orthorhombic S₈.", "The relaxed crystal is itself among the listed phases, one from the Materials Project, and the Materials Project or the COD lists a sample in its space group.", "No moments survive from a start with parallel spins.", "The band gap is indirect, from A to K. The least direct gap lies at K."]}, "run_times": {"relaxation_and_ground_state": ["r²SCAN+rVV10 single point, 2 runs (13 atoms, 48 k-points, spin-polarised): 8 to 9 s each on 4 vCPUs (AMD EPYC).", "r²SCAN+rVV10 relaxation, 2 runs (13 atoms): 5 s (144 k-points, 2 steps) and 8 s (48 k-points, 8 steps) on 16 vCPUs (AMD EPYC).", "r²SCAN+rVV10 relaxation, 2 runs (13 atoms, 3×3×3 k-mesh): 6 s (4 steps) and 9 s (7 steps) on 4 vCPUs (AMD EPYC).", "r²SCAN+rVV10 single point with band energies (13 atoms, 48 k-points, bands at 40 k-points): 6 s on 16 vCPUs (AMD EPYC).", "r²SCAN+rVV10 single point with band energies (13 atoms, 48 k-points, bands at 19 k-points): 9 s on 4 vCPUs (AMD EPYC).", "Together these used 7.8 vCPU-minutes."]}}